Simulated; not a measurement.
{"film": "Ni", "face": "Ni(111)", "precursor": "NiCp(NO)", "co_reactants": ["(CH3)2NNH2"], "abbreviations": {"CpH": "cyclopentadiene, C5H6", "Cp": "cyclopentadienyl, C5H5"}, "about": "A calculated cycle of thermal atomic layer deposition (ALD), in growth on one face of the film itself, so it says nothing of nucleation on another material. Its values are calculated, and use a measurement only where they say so. The precursor and the process may never have been tried, and volatility wasn't calculated. * marks an adsorbed species, (g) a gas and (s) a solid. Formulas show which atoms are joined, and no multiple bonds.", "caveat": "In rev-vdW-DF2's tests of this slab with Cl, CO and an adatom, a finer k-mesh than the energies' moved an energy of adsorption by up to 0.01 eV (0.8%), a wider cell (where the site was the same) by 0.007 eV (0.4%), and more held layers by 0.01 eV (0.6%), where the percentages are of those energies' mean size. r²SCAN+rVV10 makes the clean slab a stronger magnet than rev-vdW-DF2 does (0.81 μB an atom against 0.65), and can stand apart on it: counted from CH₄ and H₂, it puts a C atom 0.48 eV higher, against at most 0.13 on the pure metals without spin.", "series": ["Thermal ALD on Ni(111) with (CH3)2NNH2, in which the metal's precursor changes", "Thermal ALD on Ni(111) from NiCp(NO), in which the co-reactant changes", "Thermal ALD from NiCp(NO) and (CH3)2NNH2, in which the film or its face changes"], "conditions": "NiCp(NO) at 10 Pa for 2 s, then (CH3)2NNH2 at 100 Pa for 10 s, each followed by 5 s in vacuum.", "method": {"slab": "The slab was cut from the crystal at rev-vdW-DF2's lattice (a = 3.497 Å), and is 6.1 Å thick, with its lowest 50% of atoms held. It's a magnet in rev-vdW-DF2, with up to 0.7 μB on an atom, and the learned potentials that proposed its structures take no spin.", "dft": "Plane-wave PAW DFT in our DFT code. Each adsorbed fragment and each step was calculated alone on a slab about 11 to 14 Å wide. Learned potentials proposed poses and paths, and rev-vdW-DF2 gave the structures and the adsorbates' harmonic vibrations. r²SCAN+rVV10, optB88-vdW and RPBE are single points on those. optB88-vdW is close kin to rev-vdW-DF2, so their agreement shows little. RPBE has no dispersion, and can leave a molecule unbound on those structures, which acts as a false barrier to its landing, so its kinetics means little for bulky precursors.", "network": "The steps were listed by rule: the loss of each ligand, the scissions of small fragments, chosen transfers of H and of ligands, and the ways to volatile products. A step outside that list may be faster. A metal complex or silane that any of our cycles doses is taken only in the pose in which it lands, even where a step makes it on the face. Some have a form that is lower by 0.2 to about 2 eV, so such a step can be far too slow. A larger ligand breaks down only by the one or two routes that a rough search with the learned potential PET-MAD found easiest, and takes H in one order. That choice matters: for one Ru precursor, adding other cycles' carbon fragments cut the growth 7 to 600 times, and the precursor's own deposition thousands of times.", "rates": "Harmonic transition-state theory, on the adsorbates' own modes less a saddle's lowest, with those under 50 cm⁻¹ raised to that, and ideal gases with their full entropy. There's no tunnelling, and equivalent paths count once. Diffusion and a molecule's landing in its adsorbed state are assumed to have no barrier. An atom joins or leaves a solid, with no barrier, as a bare adatom. On a flat face a lone one usually lies well above the solid, so the last ligand may leave more easily at a real step or island. A metal atom can also do so with one of the face's O, as at a kink, and in a further run with one halogen. Either can give etching, which may or may not be real. Where DFT's layers of a compound film's own elements, or of Al or Zn, gather into islands, atoms also pass straight between those and the solids, which can speed etching as well as growth, though a step's values are a lone adatom's. Other atoms first have to leave theirs.", "simulation": "Our own mean-field rate equations, with 15 sites a nm² and nothing fitted to measurements, ran from the clean face for up to 100 cycles. Residues can go on building up for thousands, so even a growth that isn't marked as still changing may later fall, or stop. By-products never return, one with a metal, Si or B but no C or H leaves no faster than its vapour pressure in that functional allows (where it isn't also a reactant, and the calculated solids and 100 Pa of O2 can make it up; RPBE's is often many powers of ten above the others', and can give false etching), and the face keeps its structure. In a cycle, residues stay on top and block the face, and a solid that their chemical potentials favour is only noted. The precursor was also run by itself, on the steps that all its cycles on this face share, and once more with its metal's carbides, nitrides, oxides and phosphides free to grow and one atomic layer of the film within reach. Any carbon of its own can also become graphite, with no barrier, in a third such run, and in no other. In those three its own O, and its N except on a nitride, are crowded as its other fragments are. No other solid has a surface of its own, so the model can miss the growth of an oxide that ends a real window. The cycles ended sooner only where they repeated exactly, or were very slow to integrate. Any others are marked as still changing if their deposit varied by over 5% plus 0.005 atoms a nm² in the last 30, unless they swing. A swing's mean can depend on the time steps. Bare foreign adatoms that are under 1e-20 a site name no solid, unless the face also holds islands of them, or bare carbon chains.", "crowding": "A fragment's binding weakens as in DFT's layers of it, or of one with the same two or more atoms other than H, and steeply beyond the densest, which a small cell can make too sharp for a large ligand. Any other, and NH3, is raised by the layer's spreading pressure times its van der Waals footprint, and if it's volatile by at most its binding. Any attraction in DFT's layers is left out, unless single atoms gather into islands. A gas with a calculated vapour pressure counts as volatile above 1e-4 Pa, a sharp switch that can itself start or stop the growth. Only this cycle's own layers lend their curves, so another cycle on this face may crowd the same fragment differently. A molecule that may lie on top of the layer takes almost no room, so one that evaporates slowly can pile up past a layer. A metal complex's saddle is raised as its reactants are, and any other by the mean of its two sides. There are no hydrogen bonds between unlike species, so NH3 and H2O are hindered too much. In 5678 of our rev-vdW-DF2 calculations of a fragment or a saddle in a layer of another, made after this rule was chosen, the mean rise was 0.52 eV, and 0.80 eV by this rule, whose mean error was 0.50 eV (77% of the rises' mean size). 40% of those layers were of O, CO, Cl or F, and 75% on pure metals. A full layer can jam, since a step's products need their whole size in it, which can give a false lack of growth. Growth can be very sensitive to those sizes: making one residue 7% smaller cut one cycle's a hundredfold, and giving fragments that differ only in H their own sizes, in place of one, moved some onsets by over 200 K, in several functionals alike. The model also assumes that H crowds only H, that bare metal atoms crowd only each other, that a co-reactant's own O, N, halogen, Si, B, Al or Zn species crowd only each other (but for O beside a halide or oxide precursor), and that all the rest crowd each other. In DFT's layers those groups do crowd each other. The assumption stands in for a real layer's defects and for reactions on top of it, so the groups' amounts can add up to more than a real face holds. One further run has a single group. Where a layer was calculated in two cells, and its lone fragment binds more strongly in the wider one than in the narrower, that gain is left out, as is any smaller repulsion."}, "checks_against_measurements": ["This model missed our pass mark against published processes (70% of each outcome right, and temperatures within 50 K, better than guessing their median and 75% in order). So did an earlier version, whose cases guided its changes. It ran at its own doses, on flat faces, and is fitted to no case, but wasn't built blind to any. Growth counted, self-limited or not, at any temperature that the paper tried, unless one foreign solid stayed favoured. The figures are rev-vdW-DF2's. Its new cases are too few for a pass. Of 6 processes that grew the metal, it grew it in 3, but all of those are just old cases with one more dose. In 6 that grew an oxide or a nitride, it grew no metal, but nothing else either. For 7 precursors, its temperatures of decomposition were a mean 219 K from the published ones (42% of the absolute temperature; +162 K with its sign), or 120 K (23%; +40 K) if their carbon can become graphite, against 85 K for guessing their median. Many of the published ones are only upper bounds, and one is disputed. On the old cases, which are no test of the changes, it grew the metal in 19 of the 24 that did (RPBE in 4, and rev-vdW-DF2 in 2 if every adsorbate crowds every other), and wrongly in 3 of the 11 that didn't. It was off by 78 K (16%; +58 K) in 18 lowest reported temperatures of growth, against 47 K for guessing, and by 267 K (50%; +255 K) in 8 of decomposition, or 126 K (24%; +37 K) with graphite, against 86 K. Temperatures outside 50 to 650 °C count as those ends, and without graphite 9 of the 15 precursors didn't decompose below 650 °C. Most of the processes that grew the metal burn the ligands of Ru, Rh or Ir, and none confirms the model's growth from a chloride, or of a silicide or an aluminide.", "The model also missed our pass mark on published processes for Co, Cu, Ni, Pt, W and four nitrides, with no silicide or aluminide among them. They were listed beforehand, but the model was then changed after runs on closely related cycles, and a few weren't calculated. In rev-vdW-DF2 it grew the metal in 13 of 15 that did (7 if every adsorbate crowds every other, and 4 in RPBE), though two of those were only a Cu precursor's own decomposition. The count stayed at 13 until more of nitrogen's steps were added, which made it 14, but that came after these results had been seen, so the gain is no test. It grew the metal in just 2 of 12 more that had been set aside as poorer tests. It grew a conducting nitride in 2 of 10 that did, and only from 450 °C. Of 28 that gave an oxide, another nitride or nothing, it wrongly grew the conductor in 11 (4 with that crowding), and nothing in 14. With O₂ or O₃ as the only co-reactant, all 12 processes of Co, Cu, Ni and W really gave oxides, but it gave the metal in 7. It was off by a mean 122 K (23% of the absolute temperature; +89 K with its sign) in 11 lowest reported temperatures of growth, most of all on the nitrides, against 79 K for guessing their median. In 11 temperatures of decomposition, many only bounds and none on Cu or Ni, it was off by 264 K (51%; +264 K), or 135 K (26%; +84 K) with graphite, against 66 K. Those figures count as 650 °C the 2 that didn't grow below that, and the 7 that didn't decompose (1 with graphite).", "Against the tabulated enthalpies of 26 whole reactions of 12 precursors (halides, carbonyls and RuO₄), for each molecule of precursor, the mean absolute error was 1.57 eV (47% of the mean size) in rev-vdW-DF2, 1.59 (47%) in r²SCAN+rVV10, 1.94 (57%) in optB88-vdW and 1.76 (52%) in RPBE. Every one was too far uphill in every method, so the methods' spread doesn't show this error. VASP repeated three of them in all but RPBE, and was a further 0.05 to 0.36 eV uphill (2% to 13% of the error). In rev-vdW-DF2, 93 differences between them of over 0.3 eV (5.1 on average) were 15% off, and 95% had the right sign. So rev-vdW-DF2 missed our pass mark (0.5 eV and 15%). For 3 that burn two precursors' ligands, the mean absolute error was 5.53 eV (8.9% of the mean size) in rev-vdW-DF2, 4.46 (7.1%) in r²SCAN+rVV10, 5.67 (9.1%) in optB88-vdW and 4.88 (7.8%) in RPBE. So rev-vdW-DF2 missed our pass mark (the same).", "Against 15 barriers of small molecules on Ru, Rh, Ir and NiAl, derived from measurements (three are those of functionals that match molecular beams, one of them RPBE), the mean absolute error was 0.41 eV (46% of the mean size) in rev-vdW-DF2, 0.50 (55%) in r²SCAN+rVV10, 0.35 (39%) in optB88-vdW and 0.16 (18%) in RPBE. On average rev-vdW-DF2 put the 7 from the gas 0.56 eV (77%) too low, the 5 splittings on the surface 0.29 eV (31%) too low and the 3 recombinations 0.28 eV (22%) too high. In rev-vdW-DF2, 29 differences between them of over 0.2 eV (0.87 on average) were 58% off, and 86% had the right sign. So rev-vdW-DF2 missed our pass mark (0.2 eV and 25%, with differences under 50% off and 85% right in sign). RPBE met it. Trends between faces are barely tested. No measured case had a halogen, a precursor or a large ligand, or was on Mo or a silicide.", "Against 9 binding energies of H, O and small molecules on Ru, Rh and Ir, derived from measurements, the mean absolute error was 0.33 eV (29% of the mean size) in rev-vdW-DF2, 0.49 (43%) in r²SCAN+rVV10, 0.33 (29%) in optB88-vdW and 0.29 (25%) in RPBE. In rev-vdW-DF2, all of them were too strong. RPBE's error is mostly that of NH₃ and two alkanes, which it binds too weakly or not at all. In rev-vdW-DF2, 7 differences between them of over 0.2 eV (0.61 on average) were 25% off, and 100% had the right sign. So rev-vdW-DF2 missed our pass mark (0.2 eV and 25%, with differences under 50% off and 85% right in sign). Trends between faces are barely tested. No measured case had a halogen, a precursor or a large ligand, or was on Mo or a compound."], "this_network": {"fragments": 101, "steps": {"with a saddle": 155, "with an estimated top": 2}, "layers": 18}, "how_steps_are_given": "Each functional's list is the reaction energy and the barrier (electronic, in eV), and log10 of the rate constant per second at 200, 300 and 400 °C. All are for the bare face, and count from reactants that lie apart, so crowding changes them. A rate is the constant times each reactant's coverage, and a landing's is for one site at its dose's pressure. The bonds and the prefactor are rev-vdW-DF2's, and the prefactor goes with the electronic barrier at 300 °C. The lists of fastest steps rank only scissions, chosen transfers and desorption, and not additions or most other reverse steps, which may be faster.", "cycle": {"simulation": "rev-vdW-DF2's at 525 °C", "outcome": "self-limited growth, with solid C favoured; the precursor by itself deposits more if its residues can form Ni3C (which is unstable to its elements at 300 °C, and so stands for an impure film)", "its last cycle's balance for each Ni atom, to two figures, without traces but with side reactions, which an endless supply of gas can make huge": "NiCp(NO)(g) → Ni(s) + 2.4 C2H2(g) + 0.14 HCN(g) + 0.086 CO(g) + 0.13 H2(g) + 0.91 NO(g)", "route": "One closed route along that cycle's net flows, for one unit of Ni. Others run beside it, so its net reaction needn't be the balance. On balance this route takes up no (CH3)2NNH2.", "net": {"reaction": "NiCp(NO)(g) → Ni(s) + 5/2 C2H2(g) + NO(g)", "electronic energy, and free energy at 200, 300 and 400 °C with each gas at 1 bar, in eV": {"rev-vdW-DF2": [6.28, 4.02, 3.6, 3.18], "r²SCAN+rVV10": [6.34, 4.08, 3.66, 3.24], "optB88-vdW": [6.05, 3.78, 3.36, 2.94], "RPBE": [5.84, 3.57, 3.16, 2.74]}, "agreement": "The functionals agree on the sign at 300 °C, where they differ by up to 0.50 eV, or 15% of its mean size.", "by_other_methods": {"about": "Enthalpy at 298 K, partly from measurement. The gases and the solid's free atoms are in each method, in Gaussians, with rev-vdW-DF2's vibrations. The atoms condense by their elements' measured enthalpies of sublimation (CRC Handbook, 2000), and a compound forms from its elements in rev-vdW-DF2. It has no spin–orbit coupling, whose lowering of a heavy atom would put deposition further downhill. No rate or simulation uses it. Against the tabulated enthalpies of 12 reductions of gaseous halides and oxides by H₂, the mean absolute error was 0.46 eV (20% of the mean size) in ωB97M-V, 0.55 (23%) in ωB97M(2) and 0.35 (15%) in CCSD(T). So ωB97M-V missed our pass mark (0.5 eV and 15%). On the 26 reactions by which the slabs' methods were checked, the mean absolute error was 0.72 eV (21% of the mean size) in ωB97M-V, 0.85 (25%) in ωB97M(2) and 0.32 (9.4%) in CCSD(T). On the 3 that burn ligands, the mean absolute error was 1.68 eV (2.7% of the mean size) in ωB97M-V, 1.68 (2.7%) in ωB97M(2) and 0.32 (2.1%) in CCSD(T) (on the 1 that gave a value). No scored case had Rh or Ir. The double hybrid ωB97M(2) can break down on Ni and Co complexes: it gives 4.0 eV for Ni(CO)4 → Ni + 4 CO, over twice CCSD(T)'s 1.9. No scored case had Co.", "enthalpy_at_25_°C_eV": {"CCSD(T)": 5.38, "ωB97M-V": 4.19, "ωB97M(2)": 5.94}}}, "doses": [{"dose": "NiCp(NO)", "sum": "NiCp(NO)(g) → Ni(s) + 5/2 C2H2(g) + NO(g)", "steps": [{"step": "NiCp(NO)(g) → NiCp(NO)*", "rev-vdW-DF2": [-2.17, 0.0, 3.8, 3.8, 3.7], "r²SCAN+rVV10": [-2.57, 0.0, 3.8, 3.8, 3.7], "optB88-vdW": [-2.23, 0.0, 3.8, 3.8, 3.7], "RPBE": [-0.56, 0.0, 3.8, 3.8, 3.6]}, {"step": "NiCp(NO)* → Ni(Cp)* + NO*", "rev-vdW-DF2": [-0.26, 0.44, 8.9, 9.7, 10.3], "r²SCAN+rVV10": [-0.06, 0.52, 8.1, 9.1, 9.7], "optB88-vdW": [-0.25, 0.44, 8.9, 9.7, 10.3], "RPBE": [-0.53, 0.38, 9.6, 10.3, 10.8], "bonds_at_the_saddle": "Ni–N 2.29 Å", "log10_prefactor": 13.6}, {"step": "Ni(Cp)* → Ni(cyclo[CCHCHCHCH])* + H*", "rev-vdW-DF2": [0.02, 0.58, 7.8, 8.6, 9.1], "r²SCAN+rVV10": [0.0, 0.69, 6.6, 7.6, 8.3], "optB88-vdW": [0.17, 0.74, 6.1, 7.2, 8.0], "RPBE": [0.82, 1.38, -0.7, 1.6, 3.2], "bonds_at_the_saddle": "C–H 1.77 Å", "log10_prefactor": 13.7}, {"step": "Ni(cyclo[CCHCHCHCH])* → Ni* + cyclo[CCHCHCHCH]*", "rev-vdW-DF2": [0.79, 0.81, 4.2, 5.7, 6.7], "r²SCAN+rVV10": [0.86, 0.86, 4.3, 5.7, 6.8], "optB88-vdW": [0.77, 0.79, 4.4, 5.9, 6.9], "RPBE": [0.7, 0.78, 4.5, 6.0, 7.0], "bonds_at_the_saddle": "Ni–C 3.09 Å", "log10_prefactor": 12.8}, {"step": "cyclo[CCHCHCHCH]* → CHCHCHCHC*", "rev-vdW-DF2": [-0.25, 0.58, 7.0, 8.0, 8.7], "r²SCAN+rVV10": [-0.37, 0.61, 6.7, 7.7, 8.5], "optB88-vdW": [-0.23, 0.65, 6.2, 7.4, 8.2], "RPBE": [-0.17, 0.7, 5.7, 6.9, 7.8], "bonds_at_the_saddle": "C–C 1.92 Å", "log10_prefactor": 13.1}, {"step": "CHCHCHCHC* → CHCCHCHC* + H*", "rev-vdW-DF2": [-0.28, 0.75, 6.7, 7.9, 8.8], "r²SCAN+rVV10": [-0.09, 0.98, 4.2, 5.9, 7.0], "optB88-vdW": [-0.24, 0.76, 6.6, 7.8, 8.6], "RPBE": [-0.29, 0.72, 7.0, 8.2, 9.0], "bonds_at_the_saddle": "C–H 1.52 Å", "log10_prefactor": 14.5}, {"step": "CHCCHCHC* → CCHCHC* + CH*", "rev-vdW-DF2": [0.39, 1.11, 1.4, 3.4, 4.8], "r²SCAN+rVV10": [0.41, 1.06, 1.9, 3.8, 5.2], "optB88-vdW": [0.43, 1.18, 0.7, 2.8, 4.3], "RPBE": [0.55, 1.32, -0.8, 1.6, 3.3], "bonds_at_the_saddle": "C–C 1.93 Å", "log10_prefactor": 13.2}, {"step": "CCHCHC* → 2 CHC*", "rev-vdW-DF2": [0.29, 1.38, -0.5, 2.0, 3.8], "r²SCAN+rVV10": [0.21, 1.32, 0.2, 2.5, 4.2], "optB88-vdW": [0.34, 1.45, -1.2, 1.4, 3.3], "RPBE": [0.37, 1.49, -1.6, 1.1, 3.0], "bonds_at_the_saddle": "C–C 1.98 Å", "log10_prefactor": 14.2}, {"step": "NO* → NO(g)", "rev-vdW-DF2": [2.66, 2.66, -10.9, -6.1, -2.8], "r²SCAN+rVV10": [2.56, 2.56, -9.8, -5.2, -2.0], "optB88-vdW": [2.6, 2.6, -10.2, -5.5, -2.3], "RPBE": [1.96, 1.96, -3.5, 0.0, 2.5], "log10_prefactor": 17.3}, {"step": "CH* → C* + H*", "times": "1/2", "rev-vdW-DF2": [0.43, 1.3, 0.7, 3.0, 4.5], "r²SCAN+rVV10": [0.42, 1.27, 1.0, 3.2, 4.7], "optB88-vdW": [0.48, 1.36, 0.1, 2.5, 4.1], "RPBE": [0.58, 1.43, -0.7, 1.8, 3.5], "bonds_at_the_saddle": "C–H 1.73 Å", "log10_prefactor": 14.4}, {"step": "CH* + C* → CHC*", "times": "1/2", "rev-vdW-DF2": [-0.44, 0.86, 4.0, 5.6, 6.8], "r²SCAN+rVV10": [-0.66, 0.85, 4.2, 5.8, 6.9], "optB88-vdW": [-0.42, 0.89, 3.8, 5.4, 6.6], "RPBE": [-0.5, 0.84, 4.2, 5.8, 6.9], "bonds_at_the_saddle": "C–C 1.96 Å", "log10_prefactor": 13.2}, {"step": "CHC* + H* → C2H2*", "times": "5/2", "rev-vdW-DF2": [-0.31, 0.82, 5.1, 6.6, 7.7], "r²SCAN+rVV10": [-0.29, 0.84, 4.9, 6.5, 7.6], "optB88-vdW": [-0.34, 0.83, 4.9, 6.5, 7.6], "RPBE": [-0.39, 0.85, 4.8, 6.3, 7.5], "bonds_at_the_saddle": "C–H 1.77 Å", "log10_prefactor": 13.8}, {"step": "C2H2* → C2H2(g)", "times": "5/2", "rev-vdW-DF2": [2.83, 2.83, -12.8, -7.6, -4.0], "r²SCAN+rVV10": [2.99, 2.99, -14.6, -9.1, -5.3], "optB88-vdW": [2.65, 2.65, -10.9, -6.1, -2.7], "RPBE": [1.99, 1.99, -3.9, -0.3, 2.2], "log10_prefactor": 17.2}, {"step": "Ni* → Ni(s)", "reaction_energy_eV": {"rev-vdW-DF2": -1.17, "r²SCAN+rVV10": -1.26, "optB88-vdW": -1.11, "RPBE": -1.05}}]}]}, "competing_reactions": {"fastest_steps_of_each_reactant_and_ligand": {"NiCp(NO)*": [{"step": "NiCp(NO)* → Ni(Cp)* + NO*", "values": "as above"}, {"step": "NiCp(NO)* → Ni(NO)* + (Cp)*", "note": "Its top isn't a converged saddle, but is held where a learned potential's was.", "rev-vdW-DF2": [-0.12, 6.8, 7.7, 8.4], "r²SCAN+rVV10": [-0.04, 0.76, 5.0, 6.3, 7.1], "optB88-vdW": [-0.01, 0.73, 5.3, 6.5, 7.3], "RPBE": [0.45, 1.37, -1.5, 0.9, 2.6], "log10_prefactor": 12.9}, {"step": "NiCp(NO)* → Ni(cyclo[CCHCHCHCH])(NO)* + H*", "rev-vdW-DF2": [-0.58, 0.76, 6.3, 7.5, 8.3], "r²SCAN+rVV10": [-0.47, 0.86, 5.3, 6.6, 7.6], "optB88-vdW": [-0.4, 0.89, 5.0, 6.4, 7.4], "RPBE": [0.21, 1.11, 2.7, 4.4, 5.7], "bonds_at_the_saddle": "C–H 1.61 Å", "log10_prefactor": 14.2}, {"step": "NiCp(NO)* → NiCp(NO)(g)", "rev-vdW-DF2": [2.17, 2.17, -5.4, -1.5, 1.2], "r²SCAN+rVV10": [2.57, 2.57, -9.6, -5.0, -1.7], "optB88-vdW": [2.23, 2.23, -6.1, -2.0, 0.8], "RPBE": [0.56, 0.56, 11.8, 12.7, 13.1], "log10_prefactor": 17.6}], "(CH3)2NNH2*": [{"step": "(CH3)2NNH2* → CH3N(CH2)NH2* + H*", "rev-vdW-DF2": [-0.1, 0.77, 6.6, 7.7, 8.6], "r²SCAN+rVV10": [-0.17, 0.9, 5.2, 6.6, 7.6], "optB88-vdW": [-0.01, 0.85, 5.7, 7.0, 8.0], "RPBE": [0.12, 0.79, 6.3, 7.5, 8.4], "bonds_at_the_saddle": "C–H 1.57 Å", "log10_prefactor": 14.5}, {"step": "(CH3)2NNH2* → (CH3)2NNH2(g)", "rev-vdW-DF2": [1.42, 1.42, 3.5, 6.0, 7.6], "r²SCAN+rVV10": [1.64, 1.64, 1.2, 4.0, 6.0], "optB88-vdW": [1.47, 1.47, 3.0, 5.5, 7.3], "RPBE": [0.17, 0.17, 13.0, 13.1, 13.1], "log10_prefactor": 18.4}], "(Cp)*": [{"step": "(Cp)* → CHCHCHCHCH*", "rev-vdW-DF2": [0.52, 0.9, 3.6, 5.2, 6.3], "r²SCAN+rVV10": [0.49, 0.91, 3.6, 5.1, 6.3], "optB88-vdW": [0.61, 0.97, 2.9, 4.6, 5.8], "RPBE": [0.7, 1.02, 2.4, 4.2, 5.4], "bonds_at_the_saddle": "C–C 2.04 Å", "log10_prefactor": 13.2}, {"step": "(Cp)* → cyclo[CCHCHCHCH]* + H*", "rev-vdW-DF2": [0.67, 1.19, 2.2, 4.2, 5.6], "r²SCAN+rVV10": [0.68, 1.25, 1.6, 3.7, 5.1], "optB88-vdW": [0.72, 1.24, 1.6, 3.7, 5.2], "RPBE": [0.74, 1.28, 1.2, 3.4, 4.9], "bonds_at_the_saddle": "C–H 1.89 Å", "log10_prefactor": 14.7}], "NO*": [{"step": "NO* → N* + O*", "rev-vdW-DF2": [-1.03, 1.33, -0.9, 1.5, 3.2], "r²SCAN+rVV10": [-1.31, 1.22, 0.2, 2.4, 4.0], "optB88-vdW": [-1.06, 1.3, -0.6, 1.7, 3.4], "RPBE": [-0.76, 1.55, -3.2, -0.5, 1.5], "bonds_at_the_saddle": "N–O 1.67 Å", "log10_prefactor": 13.1}, {"step": "NO* → NO(g)", "values": "as above"}]}, "the_precursor_alone": {"about": "One dose and purge of the precursor on the clean face at 400 °C, in rev-vdW-DF2's simulation.", "gases_given_off_less_taken_up_per_nm2": {"H2(g)": 4.8, "NiCp(NO)(g)": -3.5, "NO(g)": 3.5, "C2H2(g)": 0.11, "CO(g)": 0.035, "N2(g)": 0.014, "CpH(g)": 0.0079}, "left_on_each_nm2": {"CCHCHC*": 1.8, "CCHCCHC*": 0.94, "CCHC*": 0.83, "CHCCHC*": 0.72}, "one_of_its_routes": "NiCp(NO)(g) → Ni(s) + CCHCCHC* + 3/2 H2(g) + NO(g)", "steps": [{"step": "NiCp(NO)(g) → NiCp(NO)*", "values": "as above"}, {"step": "NiCp(NO)* → Ni(Cp)* + NO*", "values": "as above"}, {"step": "Ni(Cp)* → Ni* + (Cp)*", "rev-vdW-DF2": [0.13, 0.41, 8.2, 8.8, 9.2], "r²SCAN+rVV10": [0.18, 0.49, 7.2, 8.0, 8.6], "optB88-vdW": [0.22, 0.5, 7.1, 7.9, 8.5], "RPBE": [0.79, 1.14, 0.3, 2.3, 3.7], "bonds_at_the_saddle": "Ni–C 2.63 Å", "log10_prefactor": 12.3}, {"step": "(Cp)* → CHCHCHCHCH*", "values": "as above"}, {"step": "CHCHCHCHCH* → CHCHCCHCH* + H*", "rev-vdW-DF2": [-0.2, 0.35, 10.6, 11.0, 11.4], "r²SCAN+rVV10": [-0.29, 0.24, 11.8, 12.1, 12.2], "optB88-vdW": [-0.19, 0.39, 10.2, 10.7, 11.1], "RPBE": [-0.16, 0.39, 10.1, 10.7, 11.1], "bonds_at_the_saddle": "C–H 1.65 Å", "log10_prefactor": 14.1}, {"step": "CHCHCCHCH* → CHCHCCHC* + H*", "rev-vdW-DF2": [0.1, 0.72, 6.6, 7.8, 8.6], "r²SCAN+rVV10": [0.14, 0.75, 6.3, 7.5, 8.4], "optB88-vdW": [0.15, 0.77, 6.0, 7.3, 8.2], "RPBE": [0.17, 0.8, 5.7, 7.0, 7.9], "bonds_at_the_saddle": "C–H 1.79 Å", "log10_prefactor": 14.1}, {"step": "CHCHCCHC* → CCHCCHC* + H*", "rev-vdW-DF2": [0.12, 0.75, 6.4, 7.6, 8.4], "r²SCAN+rVV10": [0.19, 0.8, 5.8, 7.1, 8.0], "optB88-vdW": [0.17, 0.81, 5.8, 7.1, 8.0], "RPBE": [0.2, 0.84, 5.4, 6.8, 7.8], "bonds_at_the_saddle": "C–H 1.80 Å", "log10_prefactor": 14.2}, {"step": "NO* → NO(g)", "values": "as above"}, {"step": "2 H* → H2*, with no saddle by assumption", "times": "3/2", "note": "Many starts of H2* fell apart as they relaxed on the learned potential PET-MAD, so the simulation lets it split and rejoin with no saddle, beside any path that has one. DFT didn't test that.", "reaction_energy_eV": {"rev-vdW-DF2": 0.82, "r²SCAN+rVV10": 0.85, "optB88-vdW": 0.79, "RPBE": 0.76}}, {"step": "H2* → H2(g)", "times": "3/2", "rev-vdW-DF2": [0.26, 0.26, 11.8, 12.2, 12.4], "r²SCAN+rVV10": [0.35, 0.35, 10.9, 11.4, 11.7], "optB88-vdW": [0.2, 0.2, 12.5, 12.7, 12.9], "RPBE": [0.0, 0.0, 13.0, 13.1, 13.1], "log10_prefactor": 14.4}, {"step": "Ni* → Ni(s)", "values": "as above"}]}, "by_thermodynamics": {"about": "Each reactant's most favourable overall reaction by itself or with the film, whatever its rate, among the calculated solids and this network's gases, by rev-vdW-DF2's free energy at 300 °C.", "NiCp(NO)": {"reaction": "NiCp(NO)(g) → Ni(s) + 13/4 C(s) + 1/2 CO2(g) + 1/2 N2(g) + 5/4 CH4(g)", "electronic energy, and free energy at 200, 300 and 400 °C with each gas at 1 bar, in eV": {"rev-vdW-DF2": [-4.15, -4.89, -5.03, -5.16], "r²SCAN+rVV10": [-4.46, -5.2, -5.34, -5.47], "optB88-vdW": [-4.29, -5.02, -5.16, -5.29], "RPBE": [-3.62, -4.35, -4.49, -4.63]}, "agreement": "The functionals agree on the sign at 300 °C, where they differ by up to 0.85 eV, or 17% of its mean size."}, "(CH3)2NNH2": {"reaction": "(CH3)2NNH2(g) → N2(g) + 2 CH4(g)", "electronic energy, and free energy at 200, 300 and 400 °C with each gas at 1 bar, in eV": {"rev-vdW-DF2": [-1.71, -3.26, -3.54, -3.81], "r²SCAN+rVV10": [-1.76, -3.32, -3.59, -3.87], "optB88-vdW": [-1.83, -3.38, -3.66, -3.94], "RPBE": [-2.3, -3.86, -4.13, -4.41]}, "agreement": "The functionals agree on the sign at 300 °C, where they differ by up to 0.59 eV, or 16% of its mean size."}}, "decomposition_in_the_gas": {"method": "Single points in Gaussian bases in our DFT code, on PBE0-D3(BJ) structures, for the single steps that a search with the learned potential OrbMol-v2 found likeliest. Saddles have transition-state theory's rates, and bonds that break without one a ceiling, from rejoining at every collision. The rates are for 10 Pa of the vapour in 100 Pa of N2, and are forward ones alone, so less is lost where the products rejoin. Surfaces, chains and routes of several steps aren't counted, and can be far faster. Against 5 measured rates of silanes' and aluminium alkyls' eliminations at high pressure, the rates were off by a mean factor of 18.1 in ωB97M-V, 19.8 in PBE0-D3(BJ) and 86.0 in r²SCAN-D4. As free-energy barriers, in ωB97M-V, 8 differences between them of over 0.2 eV (0.68 on average) were 29% off, and 100% had the right sign. So ωB97M-V missed our pass mark (tenfold, with differences under 50% off and 85% right in sign). No transition metal's rate was checked, nor the slowing at low pressure. These rates aren't in the simulation.", "NiCp(NO)": {"fastest_at_400_°C": "NiCp(NO) → NiCp + NO", "doubts": ["Some of these results are doubtful; see the notes after them."], "log10 of a ceiling on the calculated channels' forward rate per second at 200, 300 and 400 °C": {"ωB97M-V": [-5.5, -1.3, 1.3], "PBE0-D3(BJ)": [-10.2, -5.0, -1.4], "r²SCAN-D4": [-22.2, -14.8, -9.7], "ωB97M(2)": [-17.9, -11.3, -6.7], "CCSD(T)": [-17.3, -10.8, -6.3]}, "notes_on_the_results": {"doubts": ["ωB97M-V's energy of NiCp(NO) → NiCp + NO is 108 kJ/mol below CCSD(T)'s 351 (both electronic), so the main value is unsure."]}}, "(CH3)2NNH2": {"fastest_at_400_°C": "(CH3)2NNH2 → N(CH3)2 + NH2", "log10 of a ceiling on the calculated channels' forward rate per second at 200, 300 and 400 °C": {"ωB97M-V": [-9.6, -4.9, -1.7], "PBE0-D3(BJ)": [-8.5, -4.0, -1.1], "r²SCAN-D4": [-6.3, -2.5, 0.1], "ωB97M(2)": [-10.2, -5.3, -2.0], "CCSD(T)": [-9.4, -4.7, -1.6]}}}}, "simulated_growth": {"about": "Simulated every 25 °C. Growth is the metal's atoms a nm² in the last cycle, and counts from 0.15. It's unlimited, as in chemical vapour deposition, if it's over 30 or if a dose of the precursor by itself still deposits over a quarter as much after 200 to 1,900 s of it, on the shared steps, which lack any traps or routes that this cycle's add. That deposit may then still be changing, by tenfold or more. What one reactant deposits otherwise is named at about that share, and etching is a net loss of the metal. Such rates assume an endless supply of gas. Self-limited growth needn't be saturated, since the cycle may clear the residues that stop a reactant by itself. A window is where growth is self-limited, the metal's share of the deposit is within 9 at.% of the film's, the precursor doesn't go on depositing with its residues, and no foreign solid is named. One is named only if it's favoured at the end of every dose (in unlimited growth, of the precursor's), among the elements and the incomplete set of compounds, nearly all binary, that were calculated. The face also has to hold over one atom a nm² of each of its foreign elements, even if only in whole ligands, so a solid may be favoured within a window too. Of several, the one that gains most for each of its atoms is named, though another may be more stable. All four functionals put every checked deposition from a halide, a carbonyl or RuO4 too far uphill, by about half of its enthalpy's mean size, so a lack of growth, or etching, may be false even where they agree.", "doubt": "With no Hubbard U, rev-vdW-DF2 forms NiO from its elements with a static energy of -1.50 eV, 40% less in size than r²SCAN+rVV10's -2.51, so it may miss an oxide. The precursor's carbon has no sink in the model's main runs, so any that stays shuts the face, and limits the growth by assumption. A lack of deposition by the precursor alone, or a window's upper end, is therefore no sign that it's stable. In the other limit, if its carbon can also become graphite with no barrier, which may be too easy, the precursor alone first goes on depositing at 300 °C in rev-vdW-DF2. Only bare C atoms and chains become graphite, so any other fragments can jam the face, and delay that by over 100 K.", "rev-vdW-DF2": {"outcomes": {"50 to 500 °C": "no growth of Ni, with solid C favoured", "525 to 650 °C": "self-limited growth, with solid C favoured; the precursor by itself deposits more if its residues can form Ni3C (which is unstable to its elements at 300 °C, and so stands for an impure film)"}, "°C": [100, 150, 200, 250, 300, 350, 400], "Ni in a cycle": [0, 0, 0, 0.0067, 0, 0, 0], "Ni from the precursor alone, with no sink for its carbon": [0, 0, 0, 0, 0, 0, 0.005], "Ni from the precursor alone, if its residues can form solids, and its carbon graphite, with no barrier": [0, 0, 0, 0.007, 2.0, 4.2, 8.6], "C left in broken ligands by its first dose": [7.3, 8.4, 10, 12, 14, 17, 17], "at_400_°C_where_the_cycles_give_no_growth": {"left_on_each_nm2": {"CCHCCHC*": 1.6, "CCHC*": 1.3, "CCHCHC*": 1.1, "CHCCHC*": 0.31}, "most_limiting_step": "CHC* + H* → C2H2*, in the dose and purge of (CH3)2NNH2. Its barrier on the bare face is 0.82 eV. Made ten times faster both ways, it raises the growth a few cycles later from 0.0042 to 0.016, the most of 10 tried that pile up no residue. Over the last 20 of 200 more cycles the mean growth is 0.014 with that haste, and 0.0024 without."}}, "r²SCAN+rVV10": {"outcomes": {"50 to 475 °C": "no growth of Ni, with solid C favoured", "500 to 525 °C": "no growth of Ni, with solid C favoured; the precursor by itself deposits more if its residues can form Ni3C (which is unstable to its elements at 300 °C, and so stands for an impure film)", "550 to 650 °C": "self-limited growth, with solid C favoured; the precursor by itself deposits more if its residues can form Ni3C (which is unstable to its elements at 300 °C, and so stands for an impure film)"}, "°C": [100, 150, 200, 250, 300, 350, 400], "Ni in a cycle": [0, 0, 0, 0, 0, 0, 0.0075], "Ni from the precursor alone, with no sink for its carbon": [0, 0, 0.0073, 0, 0, 0, 0.0079], "Ni from the precursor alone, if its residues can form solids, and its carbon graphite, with no barrier": [0, 0, 0.0084, 0, 4.9, 4.8, 15], "still_changing_in_the_last_cycle": "475 to 625 °C", "C left in broken ligands by its first dose": [7.8, 7.5, 8.3, 11, 18, 18, 18], "at_400_°C_where_the_cycles_give_no_growth": {"left_on_each_nm2": {"CCHCCHC*": 2.3, "CCHCHC*": 1.1, "CHCCHC*": 0.24, "CCHC*": 0.22}, "most_limiting_step": "CHC* + H* → C2H2*, in the dose and purge of (CH3)2NNH2. Its barrier on the bare face is 0.84 eV. Made ten times faster both ways, it raises the growth a few cycles later from 0.0072 to 0.017, the most of 12 tried that pile up no residue. Over the last 20 of 200 more cycles the mean growth is 0.014 with that haste, and 0.0041 without."}}, "optB88-vdW": {"outcomes": {"50 to 475 °C": "no growth of Ni, with solid C favoured", "500 °C": "self-limited growth, with solid C favoured", "525 to 650 °C": "self-limited growth, with solid C favoured; the precursor by itself deposits more if its residues can form Ni3C (which is unstable to its elements at 300 °C, and so stands for an impure film)"}, "°C": [100, 150, 200, 250, 300, 350, 400], "Ni in a cycle": [0, 0, 0, 0.0067, 0, 0, 0], "Ni from the precursor alone, with no sink for its carbon": [0, 0, 0, 0, 0, 0, 0], "Ni from the precursor alone, if its residues can form solids, and its carbon graphite, with no barrier": [0, 0, 0, 0, 0.023, 4.1, 7.9], "still_changing_in_the_last_cycle": "475 °C", "C left in broken ligands by its first dose": [7.5, 9.2, 11, 12, 16, 18, 18], "at_400_°C_where_the_cycles_give_no_growth": {"left_on_each_nm2": {"CCHCCHC*": 1.7, "CCHCHC*": 1.2, "CCHC*": 1.0, "C2*": 0.15}, "most_limiting_step": "CHC* + H* → C2H2*, in the dose and purge of (CH3)2NNH2. Its barrier on the bare face is 0.83 eV. Made ten times faster both ways, it raises the growth a few cycles later from 0.0036 to 0.032, the most of 15 tried that pile up no residue. Over the last 20 of 200 more cycles the mean growth is 0.029 with that haste, and 0.0021 without."}}, "RPBE": {"outcomes": {"50 to 375 °C": "no growth of Ni, with solid C favoured", "400 to 650 °C": "no growth of Ni, with solid C favoured; the precursor by itself deposits more if its residues can form Ni3C (which is unstable to its elements at 300 °C, and so stands for an impure film)"}, "°C": [100, 150, 200, 250, 300, 350, 400], "Ni in a cycle": [0, 0, 0, 0, 0.005, 0.024, 0.016], "Ni from the precursor alone, with no sink for its carbon": [0.0054, 0, 0, 0, 0, 0.018, 0.01], "the same if its residues can form solids": [0.0054, 0, 0, 0.013, 0, 0.028, 0.25], "Ni from the precursor alone, if its residues can form solids, and its carbon graphite, with no barrier": [0.0054, 0, 0.021, 0.036, 0.24, 1.7, 7.5], "still_changing_in_the_last_cycle": "225 and 375 to 425 °C", "earlier_cycles_that_did_grow_where_the_last_doesn't,_if_ten_or_more": {"400 °C": 19}, "C left in broken ligands by its first dose": [0.032, 0.86, 4.3, 4.9, 6.8, 9.4, 8.8], "at_400_°C_where_the_cycles_give_no_growth": {"left_on_each_nm2": {"C2*": 4.5, "CCHC*": 0.15, "C*": 0.13}, "most_limiting_step": "None was confirmed. Making NO* → NO(g) ten times faster both ways raises the growth a few cycles later from 0.015 to 0.037, the most of 14 tried that pile up no residue, but that gain fades. Over the last 20 of 200 more cycles the mean growth is 5.2e-05 with that haste, and 0.0072 without. No other step was followed so long."}}, "rev-vdW-DF2, if every adsorbate crowds every other": {"50 to 525 °C": "no growth of Ni, with solid C favoured", "550 to 575 °C": "no growth of Ni, with solid C favoured; the precursor by itself deposits more if its residues can form Ni3C (which is unstable to its elements at 300 °C, and so stands for an impure film)", "600 to 650 °C": "self-limited growth, with solid C favoured; the precursor by itself deposits more if its residues can form Ni3C (which is unstable to its elements at 300 °C, and so stands for an impure film)"}}, "one_simulated_cycle": {"about": "Cycle 64 of rev-vdW-DF2's simulation at 525 °C, on each nm². Only the largest amounts are given.", "doses": [{"dose": "NiCp(NO)", "gases_given_off_less_taken_up": {"C2H2(g)": 0.35, "NiCp(NO)(g)": -0.27, "NO(g)": 0.25, "CO(g)": 0.023, "HCN(g)": 0.021, "H2(g)": 0.02}, "left_after_its_purge": {"CCHC*": 2.2, "CCHCCHC*": 1.3, "C2*": 0.54, "CCHCHC*": 0.42, "CHCCHC*": 0.2, "C*": 0.067}}, {"dose": "(CH3)2NNH2", "gases_given_off_less_taken_up": {"C2H2(g)": 0.3, "HCN(g)": 0.016, "H2(g)": 0.015, "(CH3)2NNH2(g)": -0.0079}, "left_after_its_purge": {"CCHC*": 2.4, "CCHCCHC*": 1.1, "C2*": 0.84, "CCHCHC*": 0.3, "CHCCHC*": 0.14, "C*": 0.085}}]}, "simulated_window_up_to_400_°C": {"rev-vdW-DF2": "none", "r²SCAN+rVV10": "none", "optB88-vdW": "none", "RPBE": "none", "agreement": "No functional has one.", "rev-vdW-DF2, if every adsorbate crowds every other": "none"}}